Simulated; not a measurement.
{"formula": "RbPdUS3", "space_group": "Cmcm", "property": "magnetic ordering temperature, exchange couplings and magnons", "method": {"name": "r²SCAN linear response, with a classical Monte Carlo", "program": "The DFT code and UppASD 6.0.2", "known_error": "Our tests had too few crystals with such spins to give its error."}, "notes": ["The spins are turned slightly, with all the electrons free to relax, and the energy is mapped on E = −Σ J e·e over pairs of unit vectors, so a positive J favours parallel spins.", "The response is on a k-mesh of 48 points, with 252 empty bands and a smearing of 0.05 eV.", "The Curie–Weiss temperature is much rougher than an ordering temperature, and can have the wrong sign where couplings compete.", "With the same couplings, quantum spins S would have mean-field and Curie–Weiss temperatures (S + 1)/S times as large as these classical ones.", "The remaining notes are on the crystal's structure and ground state.", "A partly filled 5f shell has several states in r²SCAN, and a calculation can end in one that is up to 0.1 eV per atom above the lowest, with another gap and another ranking of the magnetic orders.", "The ground state's moments on uranium are the spins alone, without the orbital moments that spin–orbit coupling brings. The real moments on uranium, and their order, may be quite different, or they may vanish.", "r²SCAN puts the filled 5f levels of uranium too high and the empty ones too low, so the real gap may be much wider than r²SCAN's.", "With spin–orbit coupling a gap in r²SCAN+rVV10 is usually too narrow, so it needn't be nearer the real one than the gap without.", "r²SCAN+rVV10 can choose the wrong magnetic order, or give one to a crystal that really has none."], "caution": "Some of these results are doubtful; see the notes after them.", "values": {"neel_temperature_K": null}, "structure": {"cell": {"a": 4.001, "b": 14.181, "c": 10.209}, "sites": [["Rb", "4c", 0, 0.2584, 0.25], ["Pd", "4c", 0, 0.5425, 0.25], ["U", "4a", 0, 0, 0], ["S", "4c", 0, 0.9446, 0.25], ["S", "8f", 0, 0.3771, 0.5431]], "relaxed_in": "r²SCAN+rVV10", "starting_structure": "a calculated one from the Alexandria database"}, "ground_state": {"method": "r²SCAN+rVV10", "program": "dft", "energy_above_hull_meV_per_atom": 0, "magnetic_order": "antiferromagnetic"}, "notes_on_the_results": {"notes": ["Because of the f moments of U, none of the figures below is given as a value.", "In this calculation it is an insulator, with a gap of 0.50 eV. That is judged on a k-mesh, between whose points so narrow a gap may close. Its spins are U 1.13 μB, with what they induce around them. Spin–orbit coupling is left out, and the functional describes the f moments of U badly, so what follows may be far from the truth.", "The chief couplings in meV, each with the first atom's number of such neighbours and how their spins lie: U–U −4.93 (2 at 4.00 Å, opposed), −4.43 (2 at 5.10 Å, opposed), +1.48 (4 at 6.49 Å, parallel), −0.58 (2 at 8.00 Å, parallel), −0.12 (4 at 9.29 Å, half opposed).", "All of one atom's couplings add up to: U +23.5 meV. In such a sum each counts as positive where it favours this order. The model fades them out between 7 and 14 Å, and each sum is of the faded ones, though the chief couplings are given whole. In the model, parallel spins lie 19 meV per spin above this order, with the structure held.", "This order isn't quite stable in the model, but cooling it in UppASD finds nothing that is lower by a thousandth of its energy.", "In a classical Monte Carlo (UppASD) it orders at 34 K, against 91 K in mean field. In one direction its order has next to no stiffness, since its layers or chains are hardly coupled or since couplings cancel, and a lone layer or chain of such spins never quite orders. So the Monte Carlo's figure is only an estimate: the temperature at which the order spreads across the finite sample that was simulated, or across one of its layers. Whether and where the real crystal orders would depend on its anisotropy and on quantum fluctuations, which are left out. The Curie–Weiss temperature is −57 K for these classical spins.", "Magnons, by UppASD's linear spin-wave theory without anisotropy: their band is 55 meV wide, and long waves travel at 22 km/s in the fastest direction. The long waves' speed in the slowest direction couldn't be settled.", "In our tests this response put near neighbours' couplings up to about 4 meV too far in favour of the order that it started from. With couplings as weak as these, that can decide whether the order is stable, and raise its temperature and its magnons' energies and speeds."]}, "run_times": {"this_property": ["r²SCAN single point (24 atoms, 36 k-points, spin-polarised, light settings): 38 s on 16 vCPUs (Intel Xeon).", "r²SCAN single point with exchange couplings (24 atoms, 48 k-points, spin-polarised): 20 min on 16 vCPUs (Intel Xeon).", "UppASD, classical Heisenberg Monte Carlo temperature scan with the model's ground state and spin waves (4 spins and 164 couplings per cell, supercells of some thousands of spins): 24 s on 16 vCPUs (Intel Xeon).", "Together these used 5.5 vCPU-hours."]}}